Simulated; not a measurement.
{"formula": "Ba2Mg4Ge3Si", "space_group": "P-4m2", "property": "optical response and colour of a metal", "method": {"name": "r²SCAN", "program": "dft", "known_error": "In our tests on 21 metals, its reflectance near 633 nm missed the measured one by 4 percentage points in the median, but by 19 to 28 in copper, TiN and AuAl₂, and in an earlier test by 38 in VN."}, "notes": ["The spectrum is that of independent particles, without local fields or spin–orbit coupling. The free electrons' damping isn't calculated, but taken as 0.1 eV. The transitions between bands are smeared by 0.1 eV, and their lifetimes, which would smooth peaks and dips, are left out.", "A reflectance is a flat surface's at normal incidence, and the colour is that of its mirror reflection in daylight. They and ε are means over polarisations. The film is free-standing and has that mean ε, and the sunlight is AM1.5G. The sphere is far smaller than the wavelength, and a value for a range is a mean over photon energy. The dip is the lowest clear local minimum from 390 to 750 nm, and its place is only rough.", "The lowest plasmon is taken as the first energy at which ε₁ rises through zero with an ε₂ under 2, or under 5 if that zero is sharp. The strongest peak of energy loss can lie far higher. Over 8 eV ε₁ often grazes zero, so the plasmon can be many eV wide, and another zero could have counted. Its energy hasn't been tested against measurement."], "structure": {"cell": {"a": 4.647, "c": 11.387}, "sites": [["Ba", "2g", 0, 0.5, 0.2546], ["Mg", "1a", 0, 0, 0], ["Mg", "1b", 0.5, 0.5, 0], ["Mg", "2g", 0, 0.5, 0.6291], ["Ge", "1c", 0.5, 0.5, 0.5], ["Ge", "2g", 0, 0.5, 0.8652], ["Si", "1d", 0, 0, 0.5]], "relaxed_in": "r²SCAN", "starting_structure": "a calculated one from the Alexandria database"}, "values": {"unscreened_plasma_energy_of_free_electrons_eV": 4.24, "least_unscreened_plasma_energy_over_polarisations_eV": 0.63, "polarisation_of_plasmon_and_onset": "across c", "lowest_plasmon_eV": 11.89, "interband_onset_eV": null, "reflectance_percent": {"450 nm": 49, "550 nm": 40, "633 nm": 34, "650 nm": 34}, "permittivity_at_633_nm": {"ε1": 10, "ε2": 9.6}, "dip_in_reflectance": {"wavelength_nm": 750, "reflectance_percent": 33}, "interband_ε2": {"0.5 eV": 23, "0.75 eV": 11, "1 eV": 6.8, "1.25 eV": 5.1, "1.5 eV": 5.2, "2 eV": 9.7, "3 eV": 19, "5 eV": 5.7}, "colour_CIELAB": {"L*": 69, "a*": -3, "b*": -11, "C*": 11}, "sunlight_absorbed_by_an_opaque_piece_percent": 50, "daylight_through_a_10_nm_film_percent": 32, "width_of_hyperbolic_range_eV": 1.09, "absorption_of_a_small_sphere_in_water_um2_per_um3": {"400 to 700 nm": 10, "700 to 1350 nm": 10}, "mean_interband_ε2_from_800_to_2500_nm": 8.9}, "ground_state": {"method": "r²SCAN", "program": "dft", "energy_above_hull_meV_per_atom": 47, "magnetic_order": "none"}, "notes_on_the_results": {"notes": ["The free electrons' plasma energy is 4.24 eV (5.2 across c and 0.6 along c). The plasmon is given for light polarised across c, where the crystal conducts best. That polarisation's ε₁ first rises through zero at 1.58 eV, but with an ε₂ of 4.9 that is too damped to count as a plasmon. With such a loss a zero counts only if its width is under a fifth of its energy, and this one's width is 0.40 eV. The lowest zero that is sharp, or has little loss, is the plasmon at 11.89 eV.", "Up to 8 eV, the mean ε₂ of the transitions between bands has a local peak of 19 at 3.0 eV. For light polarised across c, the ε₂ of the transitions between bands is already over 1 at 0.3 eV, the lowest energy that is looked at, so no onset is given. A clear window, in which it stays under 1 just above the plasmon, is looked for only where the plasmon lies under 5 eV.", "At 633 nm, by axis, ε is 5.2 + 6.1i across c and 21 + 17i along c. Depending on the polarisation, it reflects 27% across c and 48% along c, a contrast of 20 points by the unrounded values.", "Between 0.5 and 5 eV, a small sphere of it in water absorbs with its most prominent peak at 1.48 eV, where its cross-section for each volume is 22 μm² per μm³ and ε is −2.8 + 4.9i for the polarisation that absorbs most. By 5 eV that cross-section has risen further, to 90. The sphere's plasmon needs ε₁ near −3.5 and a small ε₂.", "From 0.3 eV, the lowest energy that is looked at, to 1.39 eV the crystal is hyperbolic: ε₁ is negative for one polarisation and positive for another, and in both larger in size than ε₂. The loss matters least at 0.82 eV, where ε is −36 + 15i across c and 14 + 5.6i along c. Its upper end is set by the negative ε₁, and just beyond it ε is −5.1 + 5.3i across c."]}, "run_times": {"this_property": ["r²SCAN single point with independent-particle optics (10 atoms, 256 k-points, 128-point k-mesh for the optics, 134 bands, k·p interpolation between the k-points): 1.7 min on 4 vCPUs (AMD EPYC)."]}}